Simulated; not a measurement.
{"formula": "Sc4RuSb", "space_group": "P2_1/m", "property": "Bader charges", "method": {"name": "r²SCAN, with Bader's analysis of the density", "program": "our DFT code", "known_error": "In our tests on over 100 crystals, our DFT code's and VASP's mean charges of an element differed by 0.01 e in the median, and by about 0.3 e at most, in perchlorates, where our DFT code's match a calculation with all the electrons."}, "notes": ["Sites are numbered by element in the order of the structure's list, and are given only where an element's atoms differ by 0.05 e or more.", "A Bader charge is not an oxidation state: in a salt it's usually smaller, and in an alloy it also counts how the atoms share the space.", "Our own script averages the atoms' charges, and gives any maximum of the density on a bond between two like atoms of a non-metal or metalloid to those atoms.", "Electrons between the atoms, as in an electride, count as an atom's unless the density has a maximum there.", "The values leave out spin–orbit coupling.", "The remaining notes are on the crystal's structure and ground state.", "r²SCAN can give a metal moments that are too large, or that the real one lacks, and can choose the wrong order."], "values": {"mean_charges_e": {"Sc": 1.22, "Ru": -2.83, "Sb": -2.06}, "charges_of_unlike_sites_e": {"Sc1": 1.44, "Sc2": 1.13, "Sc3": 1.16}, "mean_basin_volumes_Å3": {"Sc": 13.8, "Ru": 33.2, "Sb": 39.0}}, "structure": {"cell": {"a": 5.248, "b": 6.109, "c": 8.055, "beta": 99.63}, "sites": [["Sc", "2e", 0.1373, 0.25, 0.0571], ["Sc", "2e", 0.7815, 0.25, 0.6561], ["Sc", "4f", 0.3193, 0.509, 0.752], ["Ru", "2e", 0.6282, 0.25, 0.9621], ["Sb", "2e", 0.2258, 0.25, 0.4261]], "relaxed_in": "r²SCAN", "starting_structure": "a calculated one from the Alexandria database"}, "ground_state": {"method": "r²SCAN", "program": "our DFT code", "energy_above_hull_meV_per_atom": 68, "magnetic_order": "antiferromagnetic"}, "run_times": {"this_property": ["Our DFT code, r²SCAN single point with Bader charges (24 atoms, 180 k-points, spin-polarised): 2.6 min on 16 vCPUs (AMD EPYC)."]}}